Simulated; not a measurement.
{"formula": "Sc3MgRu2", "space_group": "P4/mmm", "property": "plasma frequency and Fermi velocity", "method": {"name": "r²SCAN", "program": "The DFT code and BoltzTraP2 26.3.1", "known_error": "In our tests on 28 metals, its plasma frequencies missed the measured ones by 13% in the median and were mostly too high, most of all in the magnets Fe and FeSn, at 1.7 and 2.6 times the measured."}, "notes": ["BoltzTraP2 interpolated the bands from 424 irreducible k-points. The sums over the Fermi surface are at 300 K, without spin–orbit coupling. The plasma frequency is Drude's, unscreened. All electrons are taken to have one mean free path λ, which isn't calculated. Correlations that make electrons heavier are left out."], "structure": {"cell": {"a": 3.243, "c": 10.777}, "sites": [["Sc", "1a", 0, 0, 0], ["Sc", "2g", 0, 0, 0.2852], ["Mg", "1d", 0.5, 0.5, 0.5], ["Ru", "2h", 0.5, 0.5, 0.1528]], "relaxed_in": "r²SCAN", "starting_structure": "a calculated one from the Materials Project"}, "values": {"plasma_frequency_eV": 4.67, "rms_fermi_velocity_1e5_m_per_s": 5.21, "resistivity_times_mean_free_path_1e-16_ohm_m2": 12.3, "lowest_plasma_frequency_eV": 4.53, "highest_plasma_frequency_eV": 4.95, "resistivity_times_mean_free_path_along_best_axis_1e-16_ohm_m2": 11.5, "resistivity_times_mean_free_path_along_worst_axis_1e-16_ohm_m2": 12.8}, "ground_state": {"method": "r²SCAN", "program": "dft", "energy_above_hull_meV_per_atom": 0, "magnetic_order": "none"}, "notes_on_the_results": {"notes": ["The plasma frequency is 4.53 eV in the ab plane and 4.95 along c, with a root mean square of 4.67.", "The resistivity times λ is 12.8 × 10⁻¹⁶ Ω m² in the ab plane and 11.5 along c, with a harmonic mean of 12.3."]}, "run_times": {"this_property": ["r²SCAN single point with band energies, 2 runs (6 atoms, 392 k-points): 9 s (bands at 72 k-points) and 12 s (bands at 180 k-points) on 4 vCPUs (AMD EPYC).", "r²SCAN single point with band energies, 3 runs (6 atoms, 392 k-points): from 8 s to 12 s (both of those: bands at 320 k-points) on 16 vCPUs, summing to 30 s.", "BoltzTraP2, band interpolation and Boltzmann transport, 3 runs (6 atoms, 7 bands): from 6 s (72 irreducible k-points) to 10 s (424 irreducible k-points) on 4 vCPUs (AMD EPYC), summing to 23 s.", "Together these used 11 vCPU-minutes."]}}